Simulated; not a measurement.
{"formula": "Hg2AsF6", "space_group": "C2/m", "property": "optical response and colour of a metal", "method": {"name": "r²SCAN+rVV10", "program": "dft", "known_error": "In our tests on 21 metals, its reflectance near 633 nm missed the measured one by 4 percentage points in the median, but by 19 to 28 in copper, TiN and AuAl₂, and in an earlier test by 38 in VN."}, "notes": ["The spectrum is that of independent particles, without local fields or spin–orbit coupling. The free electrons' damping isn't calculated, but taken as 0.1 eV. The transitions between bands are smeared by 0.1 eV, and their lifetimes, which would smooth peaks and dips, are left out.", "The lowest plasmon is taken as the first energy at which ε₁ rises through zero with an ε₂ under 2, or under 5 if that zero is sharp. The strongest peak of energy loss can lie far higher."], "caution": "Some of these results are doubtful; see the notes after them.", "values": {"unscreened_plasma_energy_of_free_electrons_eV": 3.45, "least_unscreened_plasma_energy_over_polarisations_eV": 0.21, "polarisation_of_plasmon_and_onset": "in the direction in which the crystal conducts best", "lowest_plasmon_eV": 3.54, "interband_onset_eV": 7.01, "width_of_clear_window_above_plasmon_eV": 3.47, "reflectance_percent": {"450 nm": 36, "550 nm": 37, "633 nm": 37, "650 nm": 37}, "permittivity_at_633_nm": {"ε1": -0.1, "ε2": 0.16}, "interband_ε2": {"0.5 eV": 0.0, "0.75 eV": 0.0, "1 eV": 0.0, "1.25 eV": 0.0, "1.5 eV": 0.0, "2 eV": 0.0, "3 eV": 0.05, "5 eV": 0.55}, "plasmonic_quality_−ε1/ε2_at_633_nm": 0.64, "colour_CIELAB": {"L*": 67, "a*": 0, "b*": 1, "C*": 1}, "sunlight_absorbed_by_an_opaque_piece_percent": 64, "daylight_through_a_10_nm_film_percent": 85, "width_of_hyperbolic_range_eV": 3.07, "absorption_of_a_small_sphere_in_water_um2_per_um3": {"400 to 700 nm": 36, "700 to 1350 nm": 0.52}, "mean_interband_ε2_from_800_to_2500_nm": 0.0}, "structure": {"cell": {"a": 5.244, "b": 9.751, "c": 5.564, "beta": 92.87}, "sites": [["Hg", "4g", 0, 0.2781, 0], ["As", "2c", 0, 0, 0.5], ["F", "4h", 0, 0.1784, 0.5], ["F", "4i", 0.1825, 0, 0.2463], ["F", "4i", 0.2771, 0, 0.6865]], "relaxed_in": "r²SCAN+rVV10", "starting_structure": "a calculated one from the Materials Project"}, "ground_state": {"method": "r²SCAN+rVV10", "program": "dft", "energy_above_hull_meV_per_atom": 1, "magnetic_order": "none"}, "notes_on_the_results": {"notes": ["A reflectance is a flat surface's at normal incidence, and the colour is that of its mirror reflection in daylight. They and ε are means over polarisations. The film is free-standing, and the sunlight is AM1.5G. The sphere is far smaller than the wavelength, and a value for a range is a mean over photon energy.", "The crystal is so anisotropic that the film is calculated from the whole tensor of ε, and not from its mean. The film's value is the daylight that passes through flat grains which are much wider than the wavelength, averaged over all their orientations, for unpolarised light that falls face on. A single crystal 10 nm thick would pass 58 to 98%, depending on its orientation. A film whose grains are far smaller than its thickness would pass 77%, by Bruggeman's effective medium. We haven't tested either model of the grains against a measured film, and grains of a size between them can give a value outside both.", "The free electrons' plasma energy is 3.45 eV (6.0 along a, 0.3 along b and 0.2 perpendicular to the ab plane). The plasmon is given for light polarised in the direction in which the crystal conducts best. With the transitions between bands, the lowest plasmon lies at 3.54 eV, where that polarisation's ε₁ rises through zero and ε₂, with the free electrons' part, is 0.27.", "Up to 8 eV, the mean ε₂ of the transitions between bands has local peaks of 2.3 at 5.7 eV and 3.7 at 7.8 eV. For light polarised in the direction in which the crystal conducts best, the ε₂ of the transitions between bands first reaches 1 at 7.01 eV. It stays under 1 from the plasmon up to 7.01 eV, which is a clear window of 3.47 eV.", "At 633 nm, by axis, ε is −6.6 + 0.47i along a, 3.1 + 0.00i perpendicular to the ab plane and 3.2 + 0.00i along b. Depending on the polarisation, the reflectance runs from 8 to 95%, a contrast of 88 points by the unrounded values.", "Between 0.5 and 5 eV, a small sphere of it in water absorbs with its most prominent peak at 2.39 eV, where its cross-section for each volume is 319 μm² per μm³ and ε is −3.5 + 0.27i for the polarisation that absorbs most. The sphere's plasmon needs ε₁ near −3.5 and a small ε₂.", "From 0.3 eV, the lowest energy that is looked at, to 3.37 eV the crystal is hyperbolic: ε₁ is negative for one polarisation and positive for another, and in both larger in size than ε₂. The loss matters least at 2.08 eV, where ε is −5.6 + 0.39i along a and 3.1 + 0.00i perpendicular to the ab plane. Its upper end is set by the negative ε₁, and just beyond it ε is −0.27 + 0.27i along a.", "Local fields would change ε most for light polarised perpendicular to its chains. Its free electrons move almost only along one direction. Such a metal often opens a gap by a Peierls distortion, which needs a larger cell or less symmetry than the relaxation allows.", "The remaining notes are on the crystal's structure and ground state.", "The crystal's relaxation began in space group P2_1/c with 36 atoms in the primitive cell, and ended within 0.03 Å of the higher symmetry of space group C2/m."]}, "run_times": {"this_property": ["r²SCAN+rVV10 single point with independent-particle optics (9 atoms, 432 k-points, 93 bands, k·p interpolation between the k-points): 30 s on 16 vCPUs (AMD EPYC)."]}}